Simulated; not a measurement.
{"formula": "Ca3Ga3TaSi2O14", "space_group": "P321", "property": "the elastic constants, and the bulk, shear and Young's moduli", "method": {"name": "small strains, starting from the crystal as relaxed in vdW-DF3-opt2", "program": "VASP 6.6.1", "run_in": "vdW-DF3-opt2", "as_run": ["VASP strained the relaxed crystal, in vdW-DF3-opt2."], "in_general": "The cell is strained slightly along each independent direction, its atoms are relaxed, and the elastic constants are read from the stresses, in the ground state's own method and magnetic order. The moduli are Hill's means for a dense polycrystal at 0 K. They say how a perfect crystal gives at first, and nothing of when it yields or breaks. Our DFT code, VASP or ABINIT gives the forces and stresses, and our own scripts fit the constants to them. Outside our DFT code they also relax the atoms, and they correct VASP's stress for its cutoff."}, "notes": ["VASP strained the relaxed crystal, in vdW-DF3-opt2."], "structure": {"cell": {"a": 8.114, "c": 4.991}, "sites": [["Ca", "3e", 0.4237, 0, 0], ["Ga", "3f", 0.7454, 0, 0.5], ["Ta", "1a", 0, 0, 0], ["Si", "2d", "1/3", "2/3", 0.5521], ["O", "2d", "1/3", "2/3", 0.2299], ["O", "6g", 0.0822, 0.2257, 0.2361], ["O", "6g", 0.1542, 0.6777, 0.6945]], "relaxed_in": "vdW-DF3-opt2", "starting_structure": "a measured one from the Crystallography Open Database"}, "values": {"bulk_modulus_in_GPa": 108, "shear_modulus_in_GPa": 37, "Young's_modulus_in_GPa": 101}, "notes_on_the_results": {"notes": ["Elastic constants in GPa (atoms relaxed under strains of about 1%, x along a and y in the plane of a and b): C₁₁ = 153, C₁₂ = 75.9, C₁₃ = 78.1, C₃₃ = 218, C₄₄ = 29.1, C₁₄ = −0.6.", "A polycrystal, by Hill's mean: bulk modulus 108 GPa, shear modulus 37.5 GPa, Young's modulus 101 GPa, Poisson's ratio 0.34."]}, "run_times": {"this_calculation": ["The learned potential PET-OMat, finite-difference Hessian to precondition DFT's relaxation, 5 runs (23 atoms): 9 to 17 s each on 4 vCPUs (AMD EPYC), summing to 76 s.", "VASP, vdW-DF3-opt2 relaxation in a fixed cell for the elastic constants, 5 runs (23 atoms, 72 k-points): from 2.9 min (2 steps) to 7.8 min (4 steps) on 32 vCPUs, summing to 28 min.", "Together these used 15 vCPU-hours."]}}